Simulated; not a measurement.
{"formula": "C5H12CdCl3N", "space_group": "Cc", "property": "electric field gradients and quadrupole couplings", "method": {"name": "r²SCAN+rVV10", "program": "dft", "known_error": "In our tests on 74 crystals, 83 quadrupole couplings of various elements lay typically 10% from the measured ones, and within 25% four times in five, though small ones can be far off."}, "notes": ["The gradients are for atoms at rest. Vzz is the tensor's principal value of largest size. A coupling is the size of eQVzz/h, for the isotope's tabulated quadrupole moment Q (Stone, IAEA, INDC(NDS)-0833, 2021). A site's number counts its element's sites in the structure's order.", "Our tests had no ²H, and no ¹⁴N in a molecule. Where water or a CH₃, NH₃ or NH₄ group turns, a measured coupling is an average, and can be far smaller.", "The remaining notes are on the crystal's structure and ground state.", "The gap in r²SCAN+rVV10 is typically 20 to 30% too narrow, by our tests."], "caution": "The crystal's structure or ground state is in some doubt; see the notes after the results.", "values": {"sites": {"N": {"Vzz_1e21_V_per_m2": 0.9, "asymmetry": 0.21, "isotope": "14N", "quadrupole_coupling_size_MHz": 0.444, "highest_NQR_line_MHz": 0.356}, "H1": {"Vzz_1e21_V_per_m2": 2.77, "asymmetry": 0.01, "isotope": "2H", "quadrupole_coupling_size_MHz": 0.191, "highest_NQR_line_MHz": 0.144}, "H2": {"Vzz_1e21_V_per_m2": 3.03, "asymmetry": 0.03, "isotope": "2H", "quadrupole_coupling_size_MHz": 0.209, "highest_NQR_line_MHz": 0.159}, "H3": {"Vzz_1e21_V_per_m2": 2.93, "asymmetry": 0.02, "isotope": "2H", "quadrupole_coupling_size_MHz": 0.202, "highest_NQR_line_MHz": 0.153}, "H4": {"Vzz_1e21_V_per_m2": 2.68, "asymmetry": 0.06, "isotope": "2H", "quadrupole_coupling_size_MHz": 0.185, "highest_NQR_line_MHz": 0.142}, "H5": {"Vzz_1e21_V_per_m2": 2.69, "asymmetry": 0.02, "isotope": "2H", "quadrupole_coupling_size_MHz": 0.186, "highest_NQR_line_MHz": 0.14}, "H6": {"Vzz_1e21_V_per_m2": 2.81, "asymmetry": 0.02, "isotope": "2H", "quadrupole_coupling_size_MHz": 0.194, "highest_NQR_line_MHz": 0.147}, "H7": {"Vzz_1e21_V_per_m2": 2.78, "asymmetry": 0.03, "isotope": "2H", "quadrupole_coupling_size_MHz": 0.192, "highest_NQR_line_MHz": 0.145}, "H8": {"Vzz_1e21_V_per_m2": 2.68, "asymmetry": 0.08, "isotope": "2H", "quadrupole_coupling_size_MHz": 0.185, "highest_NQR_line_MHz": 0.142}, "H9": {"Vzz_1e21_V_per_m2": 2.72, "asymmetry": 0.04, "isotope": "2H", "quadrupole_coupling_size_MHz": 0.188, "highest_NQR_line_MHz": 0.143}, "H10": {"Vzz_1e21_V_per_m2": 2.9, "asymmetry": 0.01, "isotope": "2H", "quadrupole_coupling_size_MHz": 0.201, "highest_NQR_line_MHz": 0.151}, "H11": {"Vzz_1e21_V_per_m2": 2.78, "asymmetry": 0.02, "isotope": "2H", "quadrupole_coupling_size_MHz": 0.192, "highest_NQR_line_MHz": 0.145}, "H12": {"Vzz_1e21_V_per_m2": 2.69, "asymmetry": 0.02, "isotope": "2H", "quadrupole_coupling_size_MHz": 0.186, "highest_NQR_line_MHz": 0.14}, "Cd": {"Vzz_1e21_V_per_m2": -2.16, "asymmetry": 0.51}, "C1": {"Vzz_1e21_V_per_m2": 1.06, "asymmetry": 0.52}, "C2": {"Vzz_1e21_V_per_m2": 0.66, "asymmetry": 0.72}, "C3": {"Vzz_1e21_V_per_m2": 0.94, "asymmetry": 0.56}, "C4": {"Vzz_1e21_V_per_m2": 1.0, "asymmetry": 0.45}, "C5": {"Vzz_1e21_V_per_m2": 4.17, "asymmetry": 0.25}, "Cl1": {"Vzz_1e21_V_per_m2": -6.35, "asymmetry": 0.33, "Vzz_axis": "at 31° to the line to its nearest atom, an H", "isotope": "35Cl", "quadrupole_coupling_size_MHz": 12.6, "highest_NQR_line_MHz": 6.39}, "Cl2": {"Vzz_1e21_V_per_m2": -7.57, "asymmetry": 0.14, "Vzz_axis": "at 79° to the line to its nearest atom, an H", "isotope": "35Cl", "quadrupole_coupling_size_MHz": 15.0, "highest_NQR_line_MHz": 7.5}, "Cl3": {"Vzz_1e21_V_per_m2": -6.13, "asymmetry": 0.14, "Vzz_axis": "towards a neighbouring H", "isotope": "35Cl", "quadrupole_coupling_size_MHz": 12.1, "highest_NQR_line_MHz": 6.08}}}, "structure": {"cell": {"a": 7.342, "b": 18.933, "c": 6.63, "beta": 94.51}, "sites": [["N", "4a", 0, 0.0873, 0.0084], ["H", "4a", 0.0281, 0.2566, 0.4326], ["H", "4a", 0.0224, 0.0749, 0.8616], ["H", "4a", 0.1267, 0.0885, 0.0869], ["H", "4a", 0.1496, 0.1931, 0.8883], ["H", "4a", 0.172, 0.1933, 0.3306], ["H", "4a", 0.1912, 0.2957, 0.0993], ["H", "4a", 0.2576, 0.2939, 0.746], ["H", "4a", 0.273, 0.3501, 0.4343], ["H", "4a", 0.3742, 0.3696, 0.8378], ["H", "4a", 0.4239, 0.453, 0.5634], ["H", "4a", 0.4531, 0.2599, 0.2988], ["H", "4a", 0.4552, 0.1899, 0.5999], ["Cd", "4a", 0.4639, -0.0003, 0.3587], ["C", "4a", 0.0218, 0.2159, 0.9333], ["C", "4a", 0.0478, 0.2248, 0.2987], ["C", "4a", 0.0603, 0.269, 0.1072], ["C", "4a", 0.3848, 0.3234, 0.7407], ["C", "4a", 0.4045, 0.3428, 0.5196], ["Cl", "4a", 0.2197, 0.4564, 0.1298], ["Cl", "4a", 0.2238, 0.0587, 0.5888], ["Cl", "4a", 0.4414, 0.1079, 0.1099]], "relaxed_in": "r²SCAN+rVV10", "starting_structure": "a measured one from the Crystallography Open Database"}, "ground_state": {"method": "r²SCAN+rVV10", "program": "dft", "energy_above_hull_meV_per_atom": 54, "magnetic_order": "none"}, "notes_on_the_results": {"notes": ["By Löwdin's projections, Cl1's p orbital along the axis of Vzz holds 1.94 electrons, and the two across it 1.87 each on average; Cl2's p orbital along the axis of Vzz holds 1.96 electrons, and the two across it 1.87 each on average; Cl3's p orbital along the axis of Vzz holds 1.93 electrons, and the two across it 1.87 each on average. These counts move charge from anions to cations, so they compare only between sites with like neighbours, and to about 0.03 electron. In our tests an imbalance of under 0.2 electron followed the gradient poorly.", "The remaining notes are on the crystal's structure and ground state.", "Its volume ends 7% smaller than in the measured structure from which it began. The calculation leaves out thermal and zero-point expansion.", "Learned potentials relaxed some other structures of this formula and put them higher, and DFT didn't calculate them, so one may still be lower."]}, "run_times": {"this_property": ["r²SCAN+rVV10 single point with electric field gradients (44 atoms, 90 k-points): 25 s on 16 vCPUs (AMD EPYC).", "r²SCAN+rVV10 single point (44 atoms, 90 k-points): 42 s on 16 vCPUs (AMD EPYC).", "Together these used 18 vCPU-minutes."]}}